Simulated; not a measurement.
{"formula": "RbC4N5", "space_group": "P2_1/c", "property": "point defect", "of": {"defect": "S on N's site", "site": ["N", "4e", 0.1169, 0.6346, 0.9139]}, "method": {"name": "DD-RSH-CAM supercell at one k-point, with the atoms held where r²SCAN left them after a search in PBEsol, and corrected for its size", "program": "VASP 6.6.1, with our DFT code for the band gap and the permittivities, and pydefect 0.10.1 for the correction", "known_error": "Seventeen donors' levels were 0.19 eV from measured ones on average, but the six deeper than 0.1 eV were 0.4 off and the worst 1.7."}, "notes": ["Only the nearest neighbours are listed, so longer bonds may be left out.", "The remaining notes are on the crystal's structure and ground state.", "The gap in r²SCAN is typically 20 to 30% too narrow, by our tests."], "caution": "Some of these results are doubtful; see the notes after them.", "structure": {"cell": {"a": 9.424, "b": 10.64, "c": 7.069, "beta": 102.88}, "sites": [["Rb", "4e", 0.1806, 0.1486, 0.4316], ["C", "4e", 0.1922, 0.5445, 0.4852], ["C", "4e", 0.1938, 0.6764, 0.4755], ["C", "4e", 0.3075, 0.7396, 0.0478], ["C", "4e", 0.4516, 0.7367, 0.6467], ["N", "4e", 0.0765, 0.7458, 0.3923], ["N", "4e", 0.1169, 0.6346, 0.9139], ["N", "4e", 0.192, 0.064, 0.9955], ["N", "4e", 0.2548, 0.6224, 0.0066], ["N", "4e", 0.4297, 0.2182, 0.7711]], "relaxed_in": "r²SCAN", "starting_structure": "a measured one from the Crystallography Open Database"}, "values": {"host_band_gap_eV": 7.24, "stable_charges": [1, 0], "transition_levels": [{"charges": "+1/0", "above_valence_band_eV": 4.23, "below_conduction_band_eV": 3.01}]}, "ground_state": {"method": "r²SCAN", "program": "our DFT code", "energy_above_hull_meV_per_atom": 294, "magnetic_order": "none"}, "notes_on_the_results": {"notes": ["Charges from +1 to −1 were calculated, in a supercell of 80 atoms whose images lie 10.4 Å apart. There, at one mean-value k-point, away from Γ, VASP relaxed twelve defect structures with PBEsol, and then, with r²SCAN, the best at each charge that the defect held. A relaxation stops, often at its first step in the second functional, once it is predicted to gain under 4 meV more in the first or 8 meV in the second, and that gain is counted. One that runs out of steps may have up to 50 meV left. The size correction (after Kumagai and Oba) uses a static permittivity of 3.8 to 4.1 by axis. Of three sites it is on the one that is lowest at a charge of +1, by 0.58 and 1.46 eV in PBEsol. Its other charges were started only there, and on another site its levels may differ. Of the five sites that N has, only three were calculated.", "VASP then ran DD-RSH-CAM on three of the defect's structures and on the perfect cell, with the atoms held. Those are the states that were stable in r²SCAN or might become so, and the hybrid hasn't tested any other charge. The valence-band top is the perfect cell's highest level, moved by r²SCAN's step from its k-point to the true top, and the gap of 7.2 eV is DD-RSH-CAM's by our DFT code. DD-RSH-CAM's share of exact exchange falls from 100% at short range to 42% at long range, which is the inverse of the crystal's electronic permittivity, and is half way between at 0.4 Å.", "As the Fermi level rises through the gap, the defect's charge goes from +1 to 0. (+1/0) lies 4.23 eV above the valence-band top and 3.01 eV below the conduction-band bottom. No negative state was found to be stable in the gap (though the crossing (0/−1) lies only 0.12 eV inside the conduction band).", "Counting from the valence-band top, the study from r²SCAN's energies, in HSE06's gap of 5.0 eV, has (+1/0) at 2.97 eV; (0/−1) at 4.92 eV. That puts (+1/0) 2.02 eV and (0/−1) 0.07 eV below HSE06's conduction-band bottom. Not all of that study's levels are settled.", "At a charge of +1, it has 2 N at 1.61 Å, where N had 2 N at 1.33 Å, and lies 0.4 Å off the site. At a charge of 0, with one unpaired electron and 87% of the atoms' spin on two N and one S, it has 2 N at 1.67 Å, where N had 2 N at 1.33 Å, and lies 0.4 Å off the site.", "At a charge of +1, DD-RSH-CAM leaves a force of 1.6 eV/Å, net of any in the perfect cell, on an atom, so that state might gain up to some tenths of an eV by relaxing."]}, "run_times": {"this_property": ["Our DFT code, r²SCAN DFPT permittivity and Born charges with their ground state (40 atoms, 20 k-points, further k-points of its own for the field's response): 58 s on 16 vCPUs (Intel Xeon).", "Our DFT code, RPA@r²SCAN dielectric matrix at one q-point with its ground state (40 atoms, 2 k-points, 2,883 empty bands, 100 eV screening cutoff): 6.7 min on 16 vCPUs (Intel Xeon).", "Our DFT code, DD-RSH-CAM single point (40 atoms, 12 k-points): 2.5 min on 32 vCPUs (Intel Xeon).", "Our DFT code, DD-RSH-CAM's screened stand-in single point with band energies (40 atoms, 12 k-points, bands at 1 k-point): 3.2 min on 32 vCPUs (Intel Xeon).", "Our DFT code, r²SCAN single point (40 atoms, 20 k-points): 16 s on 4 vCPUs (Intel Xeon 6975P-C).", "Our DFT code, HSE06 single point with band energies (40 atoms, 12 k-points, bands at 1 k-point): 2.2 min on 32 vCPUs (AMD EPYC).", "Our DFT code, r²SCAN single point with band energies (40 atoms, 36 k-points, bands at 4 k-points): 7 s on 16 vCPUs (AMD EPYC).", "Our DFT code, r²SCAN DFPT Γ-point phonons, permittivity and Born charges with their ground state (40 atoms, 20 k-points, further k-points of its own for the field's response): 2.6 min on 16 vCPUs (AMD EPYC).", "pydefect, finite-size charge corrections, 13 runs: 2 to 3 s each on 4 vCPUs (AMD EPYC), summing to 36 s.", "Its runs, timed or not, include those on the perfect crystal, and the semilocal search for the defect's structures."]}}